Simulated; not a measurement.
{"formula": "ZnInGaO4", "space_group": "R3m", "property": "point defect", "of": {"defect": "Ti on In's site"}, "method": {"name": "r²SCAN supercell at one k-point, searched from several starting structures in PBEsol, corrected for its size, and set against HSE06's band edges, with the energies of the states that are stable or nearly so from a larger supercell of 175 atoms", "program": "VASP 6.6.1, with our DFT code for the band edges and the permittivity, and pydefect 0.10.1 for the correction", "known_error": "Twenty-nine levels of Ti to Cu, nearly all in tetrahedral semiconductors, were 0.2 eV from measured ones on average, but both in gaps of over 3.5 eV were 0.8 too high; formation energies were 0.5 eV off for Schottky and Frenkel pairs, nearly all in halides, and a like calculation of neutral oxygen vacancies was 0.8 eV off; those tests had no larger supercell. This method failed a later check on 3d metals on a host atom's site, though it would have passed without the cases in Ge. It missed 8 of 35 measured levels, and we allowed at most a fifth. With each missed one put at a band edge, it was off by 19% of the gap on average, and a guess of mid-gap by 23%. That leaves out 10 more, which it hadn't been run for. Of the 19 in hosts other than Ge it missed 1, and was off by 10%, against that guess's 24%."}, "notes": ["Charges from +1 to −1 were calculated, in a supercell of 63 atoms whose images lie 9.9 Å apart. There, at one mean-value k-point, away from Γ, VASP relaxed twelve defect structures with PBEsol, and then, with r²SCAN, the best at each charge that the defect held. A relaxation stops, often at its first step in the second functional, once it is predicted to gain under 4 meV more in the first or 8 meV in the second, and that gain is counted. One that runs out of steps may have up to 50 meV left. The size correction (after Kumagai and Oba) uses a static permittivity of 9.4 to 13.0 by axis.", "The remaining notes are on the crystal's structure and ground state.", "The gap of an oxide of Zn, Cd, In or tetravalent Sn in r²SCAN is often half the real one."], "caution": "Some of these results are doubtful; see the notes after them.", "structure": {"cell": {"a": 3.311, "c": 25.764}, "sites": [["Zn", "3a", 0, 0, 0], ["In", "3a", 0, 0, 0.2157], ["Ga", "3a", 0, 0, 0.4316], ["O", "3a", 0, 0, 0.0977], ["O", "3a", 0, 0, 0.3553], ["O", "3a", 0, 0, 0.5074], ["O", "3a", 0, 0, 0.9235]], "relaxed_in": "r²SCAN", "starting_structure": "a calculated one from the Materials Project"}, "values": {"host_band_gap_eV": 3.01, "stable_charges": [1, 0], "further_charges_may_be_stable": true, "transition_levels": [{"charges": "+1/0", "above_valence_band_eV": 2.8, "below_conduction_band_eV": 0.21, "kind": "electron localised at the defect"}], "formation_energy_with_fermi_level_at_valence_band_top_eV": {"+1": -2.21, "0": 0.59}, "formation_energy_with_fermi_level_in_mid_gap_eV": -0.71, "growth_for_these_energies": {"favours_the_defect": "most", "chemical_potentials_from_elements_at_0_K_eV": {"Ti": -3.92, "In": -0.03}, "in_equilibrium_with": ["the phases into which the crystal would decompose, in its place", "solid In₂O₃ from the Materials Project", "solid ZnO from the Materials Project", "solid InO from Alexandria", "solid Zn₂Ti₃O₈ from the Materials Project"]}, "unpaired_electrons": {"+1": 0, "0": 1}, "capture_of_a_carrier": {"charge_before": 0, "captures": "hole", "zero_phonon_line_eV": 2.8, "relaxation_energy_eV": 0.75, "mean_phonon_energy_meV": 65, "huang_rhys_factor": 11.7, "classical_barrier_to_nonradiative_capture_eV": 1.39, "emission_peak_if_radiative_eV": 2.05, "emission_width_at_300_K_eV": 0.56}}, "ground_state": {"method": "r²SCAN", "program": "our DFT code", "energy_above_hull_meV_per_atom": 22, "magnetic_order": "none"}, "notes_on_the_results": {"notes": ["Aligned by the mean electrostatic potential, HSE06's valence-band top lies 0.96 eV below r²SCAN's, and its conduction-band bottom 0.29 eV above r²SCAN's, whose gap is 1.76 eV with the supercell's settings. Unless it is said below, a deep level stays put while those edges move, so its depth changes by that edge's shift.", "With r²SCAN, VASP also relaxed the states that are stable or nearly so in a larger supercell, of 175 atoms whose images lie 12.8 Å apart, and corrected them likewise. That changed their energies by −0.05 eV at +1 and −0.02 eV at 0 with the electron trapped. The results include those changes, while the structures, the relaxation that follows a capture and any other state's energy are the first cell's. Counting from the valence-band top, the first cell alone gave (+1/0) at 2.77 eV.", "At the level (+1/0) the electron is localised on a single Ti (one with 6 O neighbours). Its energy is taken from the orbital that it fills, in the distorted cell with that orbital empty, since r²SCAN would spread it out, and moves with the conduction-band bottom from r²SCAN to HSE06. It isn't known whether the defect can turn negative, since no starting structure put a second electron into the first one's distortion.", "At a charge of +1, it has 6 O at 1.97 to 2.08 Å, where In had 6 O at 2.19 Å. At a charge of 0 the defect has the localised electron. 89% of its orbital is on one Ti. The Ti's 6 bonds to O, of 1.97 to 2.08 Å, lengthen by between 0.02 and 0.11 Å.", "These energies put the crystal 22 meV per atom above its competing phases of other formulas, which is within the functional's error, so it is taken as level with them, which narrows the chemical potentials' range or fixes them.", "At a charge of 0 the defect can capture a hole from the valence-band top, which frees 2.80 eV. The atoms then move, by 1.3 amu^½ Å in mass-weighted distance, and give 0.75 eV to phonons, so the emission peaks at 2.05 eV. Of that relaxation, 0.33 eV is the correction for the cell's size, mostly for the ions' polarisation beyond it. The motion and its forces are only those within the cell. By the forces that set off that motion, the phonons' mean energy is 65 meV, and so the Huang–Rhys factor is 12. That makes the band 0.52 eV wide at half its height in the cold, and 0.56 eV at 300 K. The two states' parabolas cross 1.4 eV up, which is the classical barrier to capture without light. Any error in HSE06's gap passes into these energies. Stiff modes rule the phonons' mean energy, so the Huang–Rhys factor is a lower bound. This isn't the light of a transition within Ti's own d or f shells, which wasn't calculated. The hole is taken from its band's edge, though by this method it first traps itself in this crystal, by perhaps 0.25 eV, which would lower the zero-phonon line by as much. In our tests in GaN, this method's emission peaks were 0.15 to 0.9 eV too low.", "Where Ti has a partly filled d or f shell, its levels are less sure, since r²SCAN misplaces such a shell. At a charge of −1 the extra electrons spread widely from each of the search's usual starting structures that settled in PBEsol, whose conduction band lies too low. So four distorted starting structures were relaxed again at a k-point where that band lies 1.12 eV higher. None gave a settled structure with those electrons localised in the gap. A DX centre isn't ruled out.", "O₂ is taken as no richer than at 1000 K and 1 bar, and all else is at 0 K. With the Fermi level less than 2.21 eV above the valence-band top its energy is below zero, so it would form until it had pushed the Fermi level back.", "Only the nearest neighbours are listed, so longer bonds may be left out. HSE06 often makes so wide a gap too narrow, by a few tenths of an eV or, in the widest, by over 2 eV, so levels may lie further from one edge or both than is given, and one just inside the true gap may be missed. The edges' error also passes into the formation energies of charged states, and of those with a shallow or localised carrier.", "The functionals r²SCAN, HSE06 and DD-RSH-CAM agree that this defect can turn positive (a donor level), and that it is stable at a charge of +1 and 0. A level counts here however deep it is, and needn't dope the crystal. Further charges may be stable in each. The one level that can be compared is (+1/0): r²SCAN, HSE06 and DD-RSH-CAM put it 93%, 99% and 78% of the way up their gaps, and differ by 21% of the gap. In HSE06 it is taken as shallow, with a hydrogen-like model's depth. These results aren't independent: each hybrid starts from r²SCAN's structures and spins and tries no other charge, and r²SCAN takes HSE06's band edges.", "Across a series of dopants on In's site in this crystal, r²SCAN, HSE06 and DD-RSH-CAM only partly agree on the trend of the levels that all three give as values. Among 10 dopants, 23 pairs of those levels have the same charges and lie at least 5% of the gap apart in some functional, and all three put 18 of these pairs in the same order. That leaves out any level that one of them doesn't settle, on which they may agree less. On whether a dopant can turn positive, negative, both or neither anywhere in the gap, they agree for 10 of the 11 whose stable charges all three give."]}, "run_times": {"this_property": ["Our DFT code, r²SCAN single point (7 atoms, 121 k-points): 4 s on 4 vCPUs (AMD EPYC).", "Our DFT code, HSE06 single point with band energies (7 atoms, 121 k-points, bands at 3 k-points): 31 s on 16 vCPUs (AMD EPYC).", "Our DFT code, r²SCAN single point with band energies (7 atoms, 432 k-points, bands at 4 k-points): 5 s on 4 vCPUs (AMD EPYC).", "Our DFT code, r²SCAN DFPT Γ-point phonons, permittivity and Born charges with their ground state (7 atoms, 256 k-points, further k-points of its own for the field's response): 15 s on 16 vCPUs (AMD EPYC).", "pydefect, finite-size charge corrections, 17 runs: 2 to 3 s each on 4 vCPUs, summing to 38 s.", "Its runs, timed or not, include those on the perfect crystal, and any on an element, but not those behind its hull of competing phases."]}}